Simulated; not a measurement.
{"formula": "YAgAu", "space_group": "I4mm", "property": "plasma frequency and Fermi velocity", "method": {"name": "r²SCAN", "program": "The DFT code and BoltzTraP2 26.3.1", "known_error": "In our tests on 28 metals, its plasma frequencies missed the measured ones by 13% in the median and were mostly too high, most of all in the magnets Fe and FeSn, at 1.7 and 2.6 times the measured."}, "notes": ["BoltzTraP2 interpolated the bands from 330 irreducible k-points. The sums over the Fermi surface are at 300 K, without spin–orbit coupling. The plasma frequency is Drude's, unscreened. All electrons are taken to have one mean free path λ, which isn't calculated. Correlations that make electrons heavier are left out."], "structure": {"cell": {"a": 3.727, "c": 9.07}, "sites": [["Y", "2a", 0, 0, 0], ["Ag", "2a", 0, 0, 0.3262], ["Au", "2a", 0, 0, 0.6605]], "relaxed_in": "r²SCAN", "starting_structure": "a calculated one from the Open Quantum Materials Database"}, "values": {"plasma_frequency_eV": 4.7, "rms_fermi_velocity_1e5_m_per_s": 7.04, "resistivity_times_mean_free_path_1e-16_ohm_m2": 16.5, "lowest_plasma_frequency_eV": 4.66, "highest_plasma_frequency_eV": 4.71, "resistivity_times_mean_free_path_along_best_axis_1e-16_ohm_m2": 15.7, "resistivity_times_mean_free_path_along_worst_axis_1e-16_ohm_m2": 17.0}, "ground_state": {"method": "r²SCAN", "program": "dft", "energy_above_hull_meV_per_atom": 0, "magnetic_order": "none"}, "notes_on_the_results": {"notes": ["The plasma frequency is 4.71 eV in the ab plane and 4.66 along c, with a root mean square of 4.70. On their own k-mesh, these sums have 0.36 states per eV and atom at the Fermi level.", "The resistivity times λ is 17.0 × 10⁻¹⁶ Ω m² in the ab plane and 15.7 along c, with a harmonic mean of 16.5."]}, "run_times": {"this_property": ["r²SCAN single point with band energies, 3 runs (3 atoms, 864 k-points): from 14 s (bands at 108 k-points) to 21 s (bands at 330 k-points) on 4 vCPUs (AMD EPYC), summing to 53 s.", "BoltzTraP2, band interpolation and Boltzmann transport, 2 runs (3 atoms, 2 bands): 7 s (108 irreducible k-points) and 8 s (330 irreducible k-points) on 4 vCPUs (AMD EPYC).", "Together these used 4.5 vCPU-minutes."]}}